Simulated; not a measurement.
{"formula": "MoS2", "space_group": "P6_3/mmc", "property": "point defect", "of": {"defect": "Re on Mo's site"}, "method": {"name": "HSE06 supercell at one k-point, with the atoms relaxed from where r²SCAN+rVV10 left them after a search in PBEsol, and corrected for its size, with r²SCAN+rVV10's changes of energy in a larger supercell of 114 atoms", "program": "VASP 6.6.1, with our DFT code for the band gap and the permittivities, and pydefect 0.10.1 for the correction", "known_error": "Twenty donors' levels were 0.13 eV from measured ones on average, but the eight deeper than 0.1 eV were 0.3 off and the worst 1.2; those tests had no larger supercell and no relaxation in the hybrid."}, "notes": ["Charges from +3 to −1 were calculated, in a supercell of 54 atoms whose images lie 9.5 Å apart. There, at one mean-value k-point, away from Γ, VASP relaxed 18 defect structures with PBEsol, and then, with r²SCAN+rVV10, the best at each charge that the defect held. A relaxation stops, often at its first step in the second functional, once it is predicted to gain under 4 meV more in the first or 8 meV in the second, and that gain is counted. One that runs out of steps may have up to 50 meV left. The size correction (after Kumagai and Oba) uses a static permittivity of 5.8 to 14.8 by axis."], "caution": "Some of these results are doubtful; see the notes after them.", "values": {"stable_charges": null, "transition_levels": null}, "structure": {"cell": {"a": 3.173, "c": 12.435}, "sites": [["Mo", "2c", "1/3", "2/3", 0.25], ["S", "4f", "1/3", "2/3", 0.6249]], "relaxed_in": "r²SCAN+rVV10", "starting_structure": "a measured one from the Crystallography Open Database"}, "ground_state": {"method": "r²SCAN+rVV10", "program": "our DFT code", "energy_above_hull_meV_per_atom": 0, "magnetic_order": "none"}, "notes_on_the_results": {"notes": ["VASP then relaxed the perfect cell and four of the defect's structures in HSE06, on the same lattice but without dispersion forces. The perfect cell's atoms moved by up to 0.02 Å, which gained 0.19 eV, and the defect's structures were given the same moves beforehand. The valence-band top is the perfect cell's highest level, moved by r²SCAN's step from its k-point to the true top. The gap of 1.45 eV is HSE06's by our DFT code on r²SCAN's structure, less the 0.02 eV by which relaxing narrowed it at the cell's k-point.", "With r²SCAN+rVV10, VASP also relaxed the states that are stable or nearly so in a larger supercell, of 114 atoms whose images lie 13.8 Å apart, and corrected them likewise. That changed their energies by −0.02 eV at +1, +0.04 eV at 0 and +0.01 eV at −1. HSE06 wasn't run in that cell, and its energies at those charges are given the same changes. A still larger cell might move a level by up to as much again, either way.", "Its levels in HSE06 aren't settled, since not every run finished soundly.", "Counting from the valence-band top, the study from r²SCAN+rVV10's energies, in HSE06's gap of 1.47 eV on r²SCAN's structure, has (+1/0) at 1.07 eV; (0/−1) at 1.45 eV.", "These further numbers aren't settled. HSE06 has only a state at a charge of +1, and so no level.", "The remaining notes are on the crystal's structure and ground state.", "At its size, the gap in r²SCAN+rVV10 is typically 20 to 40% too narrow, by our tests, and can be under half the real one."]}, "run_times": {"this_property": ["Our DFT code, r²SCAN single point, 2 runs (6 atoms): 4 s (98 k-points) and 9 s (432 k-points) on 4 vCPUs (Intel Xeon).", "Our DFT code, r²SCAN single point with band energies, 4 runs (6 atoms): from 7 s (98 k-points, bands at 8 k-points) to 11 s (98 k-points, bands at 79 k-points) on 4 vCPUs (Intel Xeon), summing to 34 s.", "Our DFT code, HSE06 single point with band energies (6 atoms, 243 k-points, bands at 4 k-points): 47 s on 16 vCPUs (Intel Xeon).", "Our DFT code, r²SCAN DFPT Γ-point phonons, permittivity and Born charges with their ground state (6 atoms, 243 k-points, 243-point k-mesh for the density and further k-points of its own for the field's response): 12 s on 16 vCPUs (Intel Xeon).", "pydefect, finite-size charge corrections, 26 runs: 2 to 5 s each on 4 vCPUs, summing to 73 s.", "Its runs, timed or not, include those on the perfect crystal, and the semilocal search for the defect's structures."]}}